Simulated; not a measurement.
{"formula": "Y2RhPtGa4", "space_group": "Amm2", "property": "orbital make-up of the electronic states", "method": {"name": "r²SCAN, with Löwdin's projections of the states", "program": "our DFT code", "known_error": "In our tests on 61 crystals, our DFT code and VASP agreed within 0.05 eV on a centre and 1 point on a share nine times in ten, but another choice of orbitals often changes a share by 10 to 60% of itself, and typically moves a centre by 0.1 eV, or by 0.3 for an early metal's d and 0.7 for a metal's p."}, "notes": ["Our DFT code projects the states on free atoms' orbitals, made orthogonal by Löwdin's method, and our own script averages over energy, so counts and shares are approximate.", "A shell's centre is the mean energy of the middle 80% of its filled states, over all its element's atoms, and its marks are the means around their 10% and 90% points. Its count includes its share of the bonds, so a formally empty shell has one too.", "Energies are from the Fermi level, and states are counted down to −12 eV, or −17 for Y 4d, Ga 4s and Ga 4p. A shell may have gaps between its marks, so its centre is a mean and needn't be a level. Weight in a distant band can pull a mark far out, and the centre too.", "Densities of states are of both spins, and are converged to about 5%, except beside narrow peaks and in dips. Those at the Fermi level are averaged over about 0.1 eV, so beside a steep edge they take in its tail.", "The rest of the states lies in shells that aren't named, such as most elements' outer s, or in no orbital, as between the atoms. Most metals' empty p shells aren't projected on, so their neighbours' counts and shares take in part of that weight.", "The d shell of Y is wide enough to take in part of the neighbours' states, so its weight in the filled states and at the Fermi level can be too high.", "These states are calculated without spin–orbit coupling, which would split Pt 5d."], "values": {"filled_shells": {"Y 4d": {"electrons_per_atom": 2.0, "centre_eV": -2.61, "lower_mark_eV": -7.0, "upper_mark_eV": -0.3}, "Rh 4d": {"electrons_per_atom": 8.4, "centre_eV": -2.41, "lower_mark_eV": -4.0, "upper_mark_eV": -1.0}, "Pt 5d": {"electrons_per_atom": 8.9, "centre_eV": -3.73, "lower_mark_eV": -5.3, "upper_mark_eV": -2.0}, "Ga 4s": {"electrons_per_atom": 1.1, "centre_eV": -6.74, "lower_mark_eV": -9.1, "upper_mark_eV": -2.2}, "Ga 4p": {"electrons_per_atom": 2.2, "centre_eV": -2.99, "lower_mark_eV": -7.1, "upper_mark_eV": -0.5}}, "states_at_the_fermi_level_per_eV_per_atom": 0.49, "mean_states_per_eV_per_atom_in_ranges_from_the_fermi_level": {"−1.5 to 0 eV": 0.57, "−0.3 to 0 eV": 0.6, "0 to 0.3 eV": 0.43, "0 to 1.5 eV": 0.29}, "shares_at_the_fermi_level_percent": {"Ga 4p": 36, "Y 4d": 36, "Rh 4d": 12, "Pt 5d": 6, "Ga 4s": 4, "the rest": 6}, "states_at_the_fermi_level_per_eV_per_atom_of_its_element": {"Y 4d": 0.72, "Rh 4d": 0.49, "Pt 5d": 0.22, "Ga 4s": 0.038, "Ga 4p": 0.36}}, "structure": {"cell": {"a": 6.648, "b": 4.327, "c": 10.141}, "sites": [["Y", "2a", 0, 0, 0], ["Y", "2b", 0.5, 0, 0.1652], ["Rh", "2a", 0, 0, 0.2856], ["Pt", "2b", 0.5, 0, 0.8773], ["Ga", "4c", 0.1932, 0, 0.7144], ["Ga", "4c", 0.3024, 0, 0.4471]], "relaxed_in": "r²SCAN", "starting_structure": "a calculated one from the Open Quantum Materials Database"}, "ground_state": {"method": "r²SCAN", "program": "our DFT code", "energy_above_hull_meV_per_atom": 23, "magnetic_order": "none"}, "notes_on_the_results": {"notes": ["Within 1.5 eV of the Fermi level the density of states, per eV and atom and averaged over about 0.1 eV, is highest (0.72) at −0.95 eV. Within 1.5 eV of the Fermi level it is lowest (0.14) at +1.05 eV."]}, "run_times": {"this_property": ["Our DFT code, r²SCAN single point with density of states (8 atoms, 486 k-points, 2,890-point k-mesh for the density of states): 44 s on 16 vCPUs (AMD EPYC)."]}}